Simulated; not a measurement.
{"formula": "CaPd3Rh4O12", "space_group": "Im-3", "property": "magnetic ordering temperature, exchange couplings and magnons", "method": {"name": "r²SCAN linear response, with a classical Monte Carlo", "program": "The DFT code and UppASD 6.0.2"}, "notes": ["These values belong to the calculated collinear order, which may well not be the real one, and another order would have others.", "The spins are turned slightly, with all the electrons free to relax, and the energy is mapped on E = −Σ J e·e over pairs of unit vectors, so a positive J favours parallel spins.", "The Curie–Weiss temperature is much rougher than an ordering temperature, and can have the wrong sign where couplings compete.", "A coupling's neighbours are the number of such pairs that an atom of its first site has, on average.", "The remaining notes are on the crystal's structure and ground state.", "Without a U, r²SCAN can turn an insulating oxide or halide with moments into a metal.", "r²SCAN can give a metal moments that are too large, or that the real one lacks, and can choose the wrong order."], "caution": "Some of these results are doubtful; see the notes after them.", "values": {"curie_temperature_K": 67, "mean_field_temperature_K": 78, "curie_weiss_temperature_K": 78, "model_keeps_the_order": true, "magnon_bandwidth_meV": 108, "spin_wave_stiffness_meV_Å2": 419, "exchange_stiffness_pJ_per_m": 1.7, "mean_spins_with_what_they_induce_μB": {"Rh": 0.53}, "chief_couplings": [{"pair": "Rh–Rh", "distance_Å": 3.76, "neighbours": 6, "J_meV": 2.21}, {"pair": "Rh–Rh", "distance_Å": 5.32, "neighbours": 12, "J_meV": 0.21}, {"pair": "Rh–Rh", "distance_Å": 6.51, "neighbours": 2, "J_meV": -0.96}, {"pair": "Rh–Rh", "distance_Å": 6.51, "neighbours": 6, "J_meV": 0.02}, {"pair": "Rh–Rh", "distance_Å": 7.52, "neighbours": 6, "J_meV": 0.41}, {"pair": "Rh–Rh", "distance_Å": 8.41, "neighbours": 24, "J_meV": 0.07}, {"pair": "Rh–Rh", "distance_Å": 9.21, "neighbours": 12, "J_meV": 0.19}, {"pair": "Rh–Rh", "distance_Å": 9.21, "neighbours": 12, "J_meV": -0.05}, {"pair": "Rh–Rh", "distance_Å": 13.02, "neighbours": 2, "J_meV": 0.15}, {"pair": "Rh–Rh", "distance_Å": 13.02, "neighbours": 6, "J_meV": -0.03}]}, "structure": {"cell": {"a": 7.52}, "sites": [["Ca", "2a", 0, 0, 0], ["Pd", "6b", 0, 0.5, 0.5], ["Rh", "8c", 0.25, 0.25, 0.25], ["O", "24g", 0, 0.1751, 0.302]], "relaxed_in": "r²SCAN", "starting_structure": "a calculated one from the Alexandria database"}, "ground_state": {"method": "r²SCAN", "program": "dft", "energy_above_hull_meV_per_atom": 73, "magnetic_order": "ferromagnetic"}, "notes_on_the_results": {"notes": ["No d or f shell in it has a moment of over 0.25 μB, so the model takes the atoms with the largest moments for its spins. Such moments needn't act as rigid spins, so its temperatures may be far off.", "An oxide or a halide without a gap is often a false metal, whose couplings can be far from the real crystal's.", "In this calculation it is a metal.", "All of one atom's couplings add up to: Rh +20.2 meV. The model fades them out between 12 and 24 Å, and each sum is of the faded ones, though the chief couplings are given whole.", "In the model this order is stable against every small turn, so no spiral, canting or other order lies lower.", "Moments this small change their size as they turn, which the model leaves out, so the temperatures may be wrong by a factor of two or more.", "The magnons are from linear spin-wave theory without anisotropy. The higher magnons would be broadened by the electrons' spin flips. The model holds these small moments at a fixed size, so its magnons may be far off.", "The response is on a k-mesh of 512 points, with a smearing of 0.1 eV.", "A metal's distant couplings converge slowly. In our test on 142 metals of up to 16 atoms, by the force theorem, a k-mesh 1.5 times as fine, with the couplings faded out by 36 Å, changed the mean-field temperature by a median 1%. It changed those stiffnesses and magnon speeds that we would give as values by a median 3%, and one in ten by over 14%, and it reversed the order's stability against small turns in 9 of the metals."]}, "run_times": {"this_property": ["r²SCAN single point (20 atoms, 4×4×4 k-mesh, spin-polarised, light settings): 25 s on 4 vCPUs (Intel Xeon).", "r²SCAN single point with exchange couplings (20 atoms, 8×8×8 k-mesh, spin-polarised): 18 min on 8 vCPUs (Intel Xeon).", "UppASD, classical Heisenberg Monte Carlo temperature scan with the model's ground state and spin waves (4 spins and 2,088 couplings per cell, supercells of some thousands of spins): 6.2 min on 2 vCPUs (AMD EPYC).", "Together these used 2.6 vCPU-hours."]}}